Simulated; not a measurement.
{"formula": "SbAsSe3", "space_group": "Pnma", "property": "vacancy", "of": {"defect": "As vacancy", "charge": 0}, "method": {"name": "r²SCAN+rVV10 supercell, relaxed in a fixed cell", "program": "dft", "known_error": "In 25 pure metals the vacancy's energy was 0.3 eV from the measured one on average and up to 1.1 eV off, and five vacancies other than O's in compounds with a gap were 0.2 to 1.1 eV too low; no alloy or metallic compound was checked, and of magnetic compounds only two oxides, whose O vacancies were 0.3 and 0.9 eV too high."}, "notes": ["Only the neutral defect was calculated, though in a crystal with a gap a charged one may cost less.", "The values leave out spin–orbit coupling.", "The remaining notes are on the crystal's structure and ground state.", "Without spin–orbit coupling, a narrow gap in r²SCAN+rVV10 of a compound of Sb, Te, Hg or Tl can be too wide as well as too narrow."], "structure": {"cell": {"a": 9.62, "b": 3.872, "c": 13.866}, "sites": [["Sb", "4c", 0.0293, 0.25, 0.1361], ["As", "4c", 0.1468, 0.25, 0.555], ["Se", "4c", 0.1656, 0.25, 0.9725], ["Se", "4c", 0.2991, 0.25, 0.7099], ["Se", "4c", 0.5023, 0.25, 0.1199]], "relaxed_in": "r²SCAN+rVV10", "starting_structure": "a calculated one from the Alexandria database"}, "values": {"formation_energy_with_its_atom_put_in_its_element_eV": null, "element_as": null, "change_of_net_moment_muB": null}, "ground_state": {"method": "r²SCAN+rVV10", "program": "dft", "energy_above_hull_meV_per_atom": 14, "magnetic_order": "none"}, "notes_on_the_results": {"notes": ["Its energy isn't settled. Of the 38 atoms over 5.0 Å away, it moves 4 by more than the 0.5 Å that is allowed. The largest such move is Sb's 0.79 Å, so the supercell may be too small for it, or the crystal unstable. In a supercell of 60 atoms that repeats every 10.4 Å, the calculation gave 1.54 eV for the vacancy, against grey As (space group R-3m). That is after 0.12 eV was taken off, by an estimate, for electrons or holes that crowd the bands. A lone vacancy's energy in this crystal may be very different, so nothing here counts as a value. A learned potential (PET-OMat) gave DFT its first guess. Eight further starting structures for DFT had a new bond between two of the vacancy's anions, or one anion moved into the empty site. Those gave no clearly lower form."]}, "run_times": {"this_property": ["The learned potential PET-OMat, relaxations of a supercell with a vacancy (59 atoms, 1 defect position): 42 s on 16 vCPUs (Intel Xeon).", "r²SCAN+rVV10 relaxation in a fixed cell, 14 runs (8 k-points): from 75 s (60 atoms, 9 steps) to 5.3 min (59 atoms, spin-polarised, 15 steps) on 16 vCPUs (AMD EPYC), summing to 37 min.", "r²SCAN+rVV10 single point, 26 runs: from 43 s (59 atoms, 8 k-points) to 3.5 min (59 atoms, 36 k-points, spin-polarised) on 16 vCPUs (AMD EPYC), summing to 32 min.", "r²SCAN+rVV10 single point, 2 runs (20 atoms): 19 s (24 k-points) and 79 s (108 k-points) on 4 vCPUs (Intel Xeon).", "Together these used 19 vCPU-hours.", "Its runs, timed or not, include those on the perfect crystal, but not any shared ones behind its element's energy."]}}